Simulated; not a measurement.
{"formula": "Ca5GeSe6", "space_group": "C2/m", "property": "phonon spectrum", "method": {"name": "harmonic phonons by finite displacements in r²SCAN+rVV10", "program": "The DFT code for the forces and phonopy 4.13 for the interpolation, with our own scripts for the force constants and sums", "known_error": "In our tests of r²SCAN on insulators without moments, the highest optical frequency at Γ, without any longitudinal shift, was typically 1.3% from the measured one (91 crystals) and the entropy at 298 K 1.2% (62), with nine in ten within about 6 and 4%, but one soft polar mode was 30% too low."}, "notes": ["The force constants are from frozen waves at 6 distinct wavevectors, on a superlattice that is at least 14 Å across.", "The LO–TO splitting is from Born charges and ε∞ found by perturbation theory with r²SCAN.", "The optical frequencies at Γ are without the shift of the longitudinal modes.", "The sums over the modes are given whether or not the crystal survives to each temperature, and leave out anharmonicity and thermal expansion.", "An instability between the calculated wavevectors could be missed, as could a weak one to a uniform strain.", "The Debye temperature is that of a Debye spectrum with the same mean frequency, and can lie far from the usual one, which rests on the sound waves.", "The dispersion's lines are in the reciprocal axes of the conventional cell, and run from Γ up to the wave that doubles the primitive cell. A point with * is interpolated, which is least sure for the lowest branches, and can make a real mode imaginary. At ζ = 0 the longitudinal modes have their shift for that direction.", "Wavevectors q are in the reciprocal axes of the conventional cell. After ≡ comes the shortest equivalent one.", "The remaining notes are on the crystal's structure and ground state.", "The gap in r²SCAN+rVV10 is typically 20 to 30% too narrow, by our tests."], "structure": {"cell": {"a": 7.191, "b": 12.453, "c": 7.19, "beta": 109.47}, "sites": [["Ca", "2a", 0, 0, 0], ["Ca", "4g", 0, 0.3338, 0], ["Ca", "4h", 0, 0.1667, 0.5], ["Ge", "2d", 0, 0.5, 0.5], ["Se", "4i", 0.2543, 0, 0.7459], ["Se", "8j", 0.2461, 0.3361, 0.7469]], "relaxed_in": "r²SCAN+rVV10", "starting_structure": "a calculated one from the Alexandria database"}, "values": {"has_imaginary_modes": false, "highest_frequency_cm-1": 265, "optical_frequencies_at_gamma_cm-1": [54, 64, 71, 104, 109, 110, 111, 113, 115, 118, 118, 125, 126, 135, 142, 143, 146, 162, 163, 166, 170, 175, 182, 186, 196, 197, 200, 207, 208, 210, 212, 217, 250], "highest_longitudinal_frequency_at_gamma_cm-1": 265, "frequencies_at_zone_boundary_cm-1": {"q = (1, 0, 0) ≡ (0, 1, 0)": [50, 64, 66, 66, 78, 80, 90, 96, 98, 110, 113, 116, 117, 119, 121, 123, 125, 125, 137, 146, 160, 162, 166, 170, 177, 181, 189, 197, 198, 201, 209, 210, 217, 239, 249, 250], "q = (1, 0, 1/2) ≡ (0, 1, 1/2)": [52, 57, 69, 78, 80, 83, 83, 95, 98, 99, 101, 102, 107, 120, 121, 132, 137, 141, 142, 153, 155, 169, 177, 177, 183, 190, 190, 191, 195, 197, 212, 218, 219, 221, 228, 230], "q = (1/2, 1/2, 0)": [52, 60, 67, 70, 80, 90, 91, 97, 102, 102, 103, 120, 120, 125, 126, 127, 131, 133, 135, 135, 142, 167, 178, 180, 185, 190, 190, 194, 194, 199, 206, 216, 216, 224, 235, 247], "q = (1/2, 1/2, 1/2)": [55, 60, 73, 77, 78, 80, 81, 87, 87, 90, 92, 115, 117, 123, 124, 125, 136, 140, 143, 147, 159, 162, 166, 176, 181, 182, 188, 195, 202, 202, 204, 212, 218, 226, 239, 250], "q = (0, 0, 1/2)": [56, 62, 81, 81, 82, 85, 90, 107, 107, 109, 111, 111, 113, 116, 118, 118, 118, 137, 140, 144, 147, 166, 176, 176, 182, 183, 190, 194, 201, 202, 203, 211, 214, 217, 250, 264]}, "dispersion_cm-1": {"(ζ, 0, 0)": {"ζ = 0": [0, 0, 0, 63, 71, 90, 105, 109, 110, 111, 113, 115, 118, 120, 125, 126, 135, 142, 143, 146, 161, 166, 166, 170, 177, 182, 192, 196, 197, 207, 207, 210, 212, 217, 249, 262], "ζ = 1/2*": [51, 59, 78, 78, 83, 84, 87, 96, 98, 105, 106, 110, 110, 115, 118, 123, 134, 139, 143, 149, 150, 169, 175, 178, 184, 184, 191, 193, 194, 201, 209, 212, 217, 223, 226, 256], "ζ = 1": [50, 64, 66, 66, 78, 80, 90, 96, 98, 110, 113, 116, 117, 119, 121, 123, 125, 125, 137, 146, 160, 162, 166, 170, 177, 181, 189, 197, 198, 201, 209, 210, 217, 239, 249, 250]}, "(0, ζ, 0)": {"ζ = 0": [0, 0, 0, 54, 64, 99, 104, 110, 111, 111, 113, 115, 118, 118, 125, 126, 135, 143, 143, 146, 161, 163, 170, 171, 175, 182, 186, 197, 200, 207, 208, 210, 212, 217, 250, 261], "ζ = 1/2*": [34, 43, 59, 62, 65, 90, 91, 95, 105, 106, 108, 118, 118, 122, 125, 125, 130, 136, 148, 152, 153, 164, 164, 173, 177, 185, 189, 191, 199, 203, 206, 208, 225, 237, 237, 258], "ζ = 1": [50, 64, 66, 66, 78, 80, 90, 96, 98, 110, 113, 116, 117, 119, 121, 123, 125, 125, 137, 146, 160, 162, 166, 170, 177, 181, 189, 197, 198, 201, 209, 210, 217, 239, 249, 250]}, "(0, 0, ζ)": {"ζ = 0": [0, 0, 0, 58, 71, 92, 105, 109, 111, 113, 114, 115, 118, 118, 125, 126, 135, 142, 143, 146, 161, 163, 166, 170, 175, 182, 196, 197, 197, 205, 207, 210, 212, 217, 246, 265], "ζ = 1/4*": [39, 40, 57, 66, 66, 93, 105, 105, 109, 111, 112, 113, 116, 117, 117, 120, 136, 140, 143, 147, 148, 167, 170, 175, 176, 182, 195, 195, 198, 203, 205, 213, 214, 215, 248, 265], "ζ = 1/2": [56, 62, 81, 81, 82, 85, 90, 107, 107, 109, 111, 111, 113, 116, 118, 118, 118, 137, 140, 144, 147, 166, 176, 176, 182, 183, 190, 194, 201, 202, 203, 211, 214, 217, 250, 264]}}, "density_of_states": {"bin_width_cm-1": 20, "percent_of_modes": [0, 1, 4, 9, 10, 14, 12, 8, 9, 14, 10, 5, 4, 0]}, "mean_frequency_cm-1": 145, "mean_frequency_by_element_cm-1": {"Ca": 179, "Ge": 85, "Se": 126}, "debye_temperature_of_the_mean_frequency_K": 278, "widest_gap_cm-1": 0, "zero_point_energy_meV_per_atom": 26.9, "vibrational_free_energy_meV_per_atom": {"50 K": 26, "100 K": 22, "200 K": 0, "298 K": -32, "600 K": -176, "1000 K": -426}, "vibrational_entropy_J_per_K_mol_atoms": {"50 K": 4.0, "100 K": 13.1, "200 K": 27.2, "298 K": 36.5, "600 K": 53.5, "1000 K": 66.2}, "isochoric_heat_capacity_J_per_K_mol_atoms": {"50 K": 8.5, "100 K": 17.4, "200 K": 22.6, "298 K": 23.8, "600 K": 24.7, "1000 K": 24.8}, "isochoric_specific_heat_at_298_K_J_per_g_K": 0.383, "mean_on_site_force_constant_N_per_m": {"Ca": 81, "Ge": 39, "Se": 82}, "rms_displacement_along_one_axis_at_298_K_Å": {"Ca": 0.098, "Ge": 0.144, "Se": 0.095}, "rms_displacement_along_one_axis_at_0_K_Å": {"Ca": 0.052, "Ge": 0.057, "Se": 0.044}, "rms_displacement_by_axis_at_298_K_Å": {"Ca": {"a": 0.098, "b": 0.098, "c": 0.098}, "Ge": {"a": 0.142, "b": 0.144, "c": 0.145}, "Se": {"a": 0.095, "b": 0.095, "c": 0.095}}}, "ground_state": {"method": "r²SCAN+rVV10", "program": "dft", "energy_above_hull_meV_per_atom": 40, "magnetic_order": "none"}, "notes_on_the_results": {"notes": ["The zone's boundary is listed only where a wave doubles the cell. The softest mode there has 67% of its kinetic energy on Ge and 23% on Se. Ge moves furthest.", "The spectrum has no gap wider than 6 cm⁻¹."]}, "run_times": {"this_property": ["r²SCAN+rVV10 single point (12 atoms, 4×4×4 k-mesh): 23 s on 4 vCPUs (AMD EPYC).", "r²SCAN+rVV10 single point, 98 runs: from 8 s (12 atoms, 4×4×4 k-mesh) to 27 s (24 atoms, 32 k-points) on 16 vCPUs, summing to 29 min.", "r²SCAN DFPT permittivity and Born charges with their ground state (12 atoms, 60 k-points, further k-points of its own for the field's response): 19 s on 16 vCPUs (AMD EPYC).", "phonopy, phonon spectrum and thermal properties from given force constants (12 atoms): 4 s on 4 vCPUs (AMD EPYC).", "phonopy, phonon density of states from given force constants (12 atoms): 2 s on 4 vCPUs (AMD EPYC).", "phonopy, phonon dispersion from given force constants (12 atoms): 2 s on 4 vCPUs (AMD EPYC).", "Together these used 7.8 vCPU-hours."]}}